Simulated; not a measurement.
{"formula": "Mg2AgZn2", "space_group": "C2/c", "property": "plasma frequency and Fermi velocity", "method": {"name": "r²SCAN", "program": "The DFT code and BoltzTraP2 26.3.1", "known_error": "In our tests on 28 metals, its plasma frequencies missed the measured ones by 13% in the median and were mostly too high, most of all in the magnets Fe and FeSn, at 1.7 and 2.6 times the measured."}, "notes": ["BoltzTraP2 interpolated the bands from 7448 irreducible k-points. The sums over the Fermi surface are at 300 K, without spin–orbit coupling. The plasma frequency is Drude's, unscreened. All electrons are taken to have one mean free path λ, which isn't calculated. Correlations that make electrons heavier are left out."], "values": {"plasma_frequency_eV": 6.55, "rms_fermi_velocity_1e5_m_per_s": 10.3, "resistivity_times_mean_free_path_1e-16_ohm_m2": 12.8, "lowest_plasma_frequency_eV": 6.28, "highest_plasma_frequency_eV": 6.91, "resistivity_times_mean_free_path_along_best_axis_1e-16_ohm_m2": 11.8, "resistivity_times_mean_free_path_along_worst_axis_1e-16_ohm_m2": 13.8}, "structure": {"cell": {"a": 9.28, "b": 5.352, "c": 7.449, "beta": 109.18}, "sites": [["Mg", "8f", 0.1674, 0.1296, 0.1415], ["Ag", "4e", 0, 0.7404, 0.25], ["Zn", "8f", 0.1199, 0.3565, 0.4775]], "relaxed_in": "r²SCAN", "starting_structure": "a calculated one from the Alexandria database"}, "ground_state": {"method": "r²SCAN", "program": "dft", "energy_above_hull_meV_per_atom": 74, "magnetic_order": "none"}, "notes_on_the_results": {"notes": ["The plasma frequency is 6.91 eV at 4° from [10−1], 6.45 along b and 6.28 at 9° from [101], with a root mean square of 6.55. On their own k-mesh, these sums have 0.27 states per eV and atom at the Fermi level.", "The resistivity times λ is 11.8 × 10⁻¹⁶ Ω m² at 4° from [10−1], 13.1 along b and 13.8 at 17° from [101], with a harmonic mean of 12.8."]}, "run_times": {"this_property": ["r²SCAN single point with band energies, 13 runs (10 atoms, 240 k-points): from 10 s (bands at 128 k-points) to 37 s (bands at 1,862 k-points) on 16 vCPUs (AMD EPYC), summing to 5.2 min.", "BoltzTraP2, band interpolation and Boltzmann transport, 4 runs (10 atoms, 5 bands): from 9 s (128 irreducible k-points) to 30 s (2,257 irreducible k-points) on 4 vCPUs (AMD EPYC), summing to 60 s.", "BoltzTraP2, band interpolation and Boltzmann transport (10 atoms, 5 bands, 7,448 irreducible k-points): 2.5 min on 32 vCPUs (Intel Xeon).", "Together these used 2.8 vCPU-hours."]}}